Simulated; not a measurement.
{"formula": "CsNdS2", "space_group": "R-3m", "property": "orbital make-up of the electronic states", "method": {"name": "r²SCAN+rVV10, with Löwdin's projections of the states", "program": "our DFT code", "known_error": "In our tests on 61 crystals, our DFT code and VASP agreed within 0.05 eV on a centre and 1 point on a share nine times in ten, but another choice of orbitals often changes a share by 10 to 60% of itself, and typically moves a centre by 0.1 eV, or by 0.3 for an early metal's d and 0.7 for a metal's p."}, "notes": ["Our DFT code projects the states on free atoms' orbitals, made orthogonal by Löwdin's method, and our own script averages over energy, so counts and shares are approximate.", "A shell's centre is the mean energy of the middle 80% of its filled states, over all its element's atoms, and its marks are the means around their 10% and 90% points. Its count includes its share of the bonds, so a formally empty shell has one too.", "Energies are from the valence-band top, and states are counted down to −17 eV. A shell may have gaps between its marks, so its centre is a mean and needn't be a level. Weight in a distant band can pull a mark far out, and the centre too.", "The shares of the highest filled and the lowest empty state are means over any states that are degenerate with them. Those within 0.3 eV can differ, since a flatter band nearby can outweigh that state.", "The rest of the states lies in shells that aren't named, such as most elements' outer s, or in no orbital, as between the atoms. Most metals' empty p shells aren't projected on, so their neighbours' counts and shares take in part of that weight.", "The empty d shell of Cs isn't projected on, so the other atoms' shares take in part of that weight.", "The d shell of Nd is wide enough to take in part of the neighbours' states, so its weight in the filled states can be too high.", "These states are calculated without spin–orbit coupling, which would split Cs 5p.", "The remaining notes are on the crystal's structure and ground state.", "Nd is calculated as trivalent, with its 4f electrons held in the core, so their moment and levels are left out. Its PAW file is pslibrary's, regenerated with an added f projector that was set by agreement with VASP.", "The gap in r²SCAN+rVV10 is usually too narrow, but the 4f levels that are left out, above all Pr's and Tb's, can really lie inside a wide gap, and make the real one narrower still."], "values": {"filled_shells": {"Cs 5p": {"electrons_per_atom": 6.0, "centre_eV": -7.77, "lower_mark_eV": -8.3, "upper_mark_eV": -7.5}, "Nd 5d": {"electrons_per_atom": 1.8, "centre_eV": null, "lower_mark_eV": null, "upper_mark_eV": -0.9}, "S 3p": {"electrons_per_atom": 4.9, "centre_eV": -1.18, "lower_mark_eV": -2.1, "upper_mark_eV": -0.4}}, "shares_within_0.3_eV_of_the_valence_band_top_percent": {"S 3p": 94, "Nd 5d": 2, "the rest": 4}, "shares_within_0.3_eV_of_the_conduction_band_bottom_percent": {"Nd 5d": 65, "S 3p": 7, "the rest": 28}, "shares_of_the_highest_filled_state_percent": {"S 3p": 98, "the rest": 2}, "shares_of_the_lowest_empty_state_percent": {"Nd 5d": 65, "S 3p": 6, "the rest": 29}}, "structure": {"cell": {"a": 4.206, "c": 24.178}, "sites": [["Cs", "3a", 0, 0, 0], ["Nd", "3b", 0, 0, 0.5], ["S", "6c", 0, 0, 0.2296]], "relaxed_in": "r²SCAN+rVV10", "starting_structure": "a calculated one from the Materials Project"}, "ground_state": {"method": "r²SCAN+rVV10", "program": "our DFT code", "energy_above_hull_meV_per_atom": 0, "magnetic_order_without_4f_moments": "none"}, "notes_on_the_results": {"notes": ["Part of Nd 5d lies far down, among the s bands, which pull its lower mark down to −10.5 eV, and can pull its centre too, which comes out at −2.41 eV, so neither is given as a value.", "The highest energy at which Cs 5p holds most of the states is −7.37 eV, and the next band begins 4.70 eV above that."]}, "run_times": {"this_property": ["Our DFT code, r²SCAN+rVV10 single point with density of states (4 atoms, 7×7×7 k-mesh, 15×15×15 k-mesh for the density of states): 12 s on 16 vCPUs (AMD EPYC)."]}}